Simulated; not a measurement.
{"fragment": "PH", "formula": "PH", "face": "Rh(211)", "about": "Part of a network of reactions for the thermal atomic layer deposition of Rh on itself. The slab was cut from the crystal at rev-vdW-DF2's lattice (a = 3.811 Å), and is 8.4 Å thick, with its lowest 50% of atoms held. It has (111) terraces three atoms wide, between (100) steps. In rev-vdW-DF2's tests of this slab with Cl, CO and an adatom, a finer k-mesh than the energies' moved an energy of adsorption by up to 0.02 eV (1.3%), a wider cell (where the site was the same) by 0.006 eV (0.4%), and more held layers by 0.03 eV (1.7%), where the percentages are of those energies' mean size. The clean slab has no moment in rev-vdW-DF2, but r²SCAN+rVV10 has a magnetic state that is 2 meV an atom lower, which isn't used.", "method": "Plane-wave PAW DFT. rev-vdW-DF2 made the structures and vibrations, from starts that learned potentials proposed, and r²SCAN+rVV10, optB88-vdW and RPBE are single points on those structures. optB88-vdW is close kin to rev-vdW-DF2, so their agreement shows little, and RPBE has no dispersion, so it binds large fragments too weakly. A star marks what is adsorbed. Each fragment is alone in its cell on a clean face, where a film that grows is crowded and rough. Energies are electronic, with no zero-point energy unless they say so. The slab is Rh72, with its lowest 36 atoms held, in a cell of 1.07 nm² by 22.5 Å, with a dipole correction. Its k-mesh is 2×2 shifted for structures and 3×3 for energies, which are extrapolated from a Gaussian smearing of 0.2 eV. Each energy had a search for lower electronic states. rev-vdW-DF2's also tested for a magnet, and the other methods have spin only where it found one. Free molecules and solids were relaxed in rev-vdW-DF2 too, in cells and meshes of their own, and each method has one cutoff for them and the slab. Atoms count as bonded within 1.22 times the sum of their covalent radii plus 0.1 Å, and hollows of different stacking aren't told apart. Wavenumbers are with the slab held still, so by the reduced mass the stretch of a bond to one of its atoms is too low, by up to about half where that atom is much the lighter.", "search": "The learned potential PET-MAD relaxed 32 starts, which were made by docking it at random sites. It then tried 16 changes to the lowest. Another learned potential relaxed 48 more starts. DFT relaxed 2 of the proposed structures.", "known_errors": ["Against 9 binding energies of H, O and small molecules on Ru, Rh and Ir, derived from measurements, the mean absolute error was 0.33 eV (29% of the mean size) in rev-vdW-DF2, 0.49 (43%) in r²SCAN+rVV10, 0.33 (29%) in optB88-vdW and 0.29 (25%) in RPBE. In rev-vdW-DF2, all of them were too strong. RPBE's error is mostly that of NH₃ and two alkanes, which it binds too weakly or not at all. In rev-vdW-DF2, 7 differences between them of over 0.2 eV (0.61 on average) were 25% off, and 100% had the right sign. So rev-vdW-DF2 missed our pass mark (0.2 eV and 25%, with differences under 50% off and 85% right in sign). Trends between faces are barely tested. No measured case had a halogen, a precursor or a large ligand, or was on Mo or a compound.", "A random 75 early fragments were searched again, about three times as hard and from another seed. In rev-vdW-DF2 that found a state over 0.1 eV lower (3% of a mean formation energy) in 6 of them, by at most 0.8 eV. The larger ones among them had had about 50 to 65 starts on PET-MAD, where later ones have 112."], "first_starts_that_became_something_else_on_PET-MAD": {"H* + P*": 15}, "formation_energy_eV": {"reaction": "PH3(g) → PH* + H2(g)", "rev-vdW-DF2": -2.95, "r²SCAN+rVV10": -3.31, "optB88-vdW": -2.76, "RPBE": -2.32, "range": "0.99 eV, 35% of their mean size (0.55 eV without RPBE)", "signs": "agree"}, "in_rev-vdW-DF2": {"bonded": "P to 5 Rh", "bonds_to_the_slab_Å": {"P1–Rh(s)": [2.31, 2.31, 2.32, 2.32, 2.91]}, "own_bonds_Å": {"P1–H2": 1.43}, "bader_charge_e": 0.1, "bader_charges_e": {"P1": 0.5, "H2": -0.41}, "work_function_eV": {"clean": 5.15, "with_it": 5.04}, "d_band_centre_of_the_bonded_atoms_when_clean_eV": -1.76, "largest_move_of_a_slab_atom_Å": 0.07, "wavenumbers_cm-1": "257 269 306 526 558 2238", "poses_and_their_eV_above_it_on_the_structures_mesh": [["P to 5 Rh", 0.0], ["P to 3 Rh", 0.82]], "structure_Å": "P1 0.00 0.00 0.44; H2 0.47 0.58 1.66; Rh(s) -0.77 1.25 -1.35; Rh(s) 1.37 -0.51 -1.35; Rh(s) 1.70 2.08 -0.68; Rh(s) -0.10 -2.29 0.04; Rh(s) -2.22 -0.55 0.04"}, "run_times": ["a search for a fragment's poses with the learned potential PET-MAD (74 atoms): 225 s on 16 vCPUs (Intel Xeon).", "relaxations with a learned potential, and not DFT (74 atoms): 8 s on one shared H100.", "rev-vdW-DF2 relaxation of a slab, 3 runs (72 to 74 atoms): 34 to 141 s each on 16 vCPUs (AMD EPYC, Intel Xeon).", "rev-vdW-DF2 single point on a slab, with a search for lower electronic states, 3 runs (72 to 74 atoms): 15 to 766 s each on 16 vCPUs (AMD EPYC, Intel Xeon).", "r²SCAN+rVV10 single point on a slab, with a search for lower electronic states, 2 runs (72 to 74 atoms): 139 to 437 s each on 16 vCPUs (AMD EPYC, Intel Xeon).", "optB88-vdW single point on a slab, with a search for lower electronic states, 2 runs (72 to 74 atoms): 33 to 54 s each on 16 vCPUs (AMD EPYC).", "RPBE single point on a slab, with a search for lower electronic states, 2 runs (72 to 74 atoms): 38 to 53 s each on 16 vCPUs (AMD EPYC).", "rev-vdW-DF2 force constants of an adsorbate by finite differences in the DFT code (74 atoms): 173 s on 16 vCPUs (AMD EPYC)."]}